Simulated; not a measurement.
{"formula": "Sr5Ru2N6", "space_group": "C2/c", "property": "Bader charges", "method": {"name": "r²SCAN, with Bader's analysis of the density", "program": "our DFT code", "known_error": "In our tests on over 100 crystals, our DFT code's and VASP's mean charges of an element differed by 0.01 e in the median, and by about 0.3 e at most, in perchlorates, where our DFT code's match a calculation with all the electrons."}, "notes": ["Sites are numbered by element in the order of the structure's list, and are given only where an element's atoms differ by 0.05 e or more.", "A Bader charge is not an oxidation state: in a salt it's usually smaller, and in an alloy it also counts how the atoms share the space.", "Our own script averages the atoms' charges, and gives any maximum of the density on a bond between two like atoms of a non-metal or metalloid to those atoms.", "Electrons between the atoms, as in an electride, count as an atom's unless the density has a maximum there."], "caution": "The crystal's structure or ground state is in some doubt; see the notes after the results.", "values": {"mean_charges_e": {"Sr": 1.42, "Ru": 0.91, "N": -1.49}, "charges_of_unlike_sites_e": {"N1": -1.54, "N2": -1.58, "N3": -1.34}, "mean_basin_volumes_Å3": {"Sr": 18.7, "Ru": 15.4, "N": 17.6}}, "structure": {"cell": {"a": 10.433, "b": 6.838, "c": 13.194, "beta": 102.59}, "sites": [["Sr", "4e", 0, 0.1167, 0.25], ["Sr", "8f", 0.0626, 0.2381, 0.9985], ["Sr", "8f", 0.1585, 0.4018, 0.7171], ["Ru", "8f", 0.2316, 0.3993, 0.4424], ["N", "8f", 0.0563, 0.4511, 0.3764], ["N", "8f", 0.1475, 0.0453, 0.6424], ["N", "8f", 0.2073, 0.0372, 0.4208]], "relaxed_in": "r²SCAN", "starting_structure": "a calculated one from the Materials Project"}, "ground_state": {"method": "r²SCAN", "program": "our DFT code", "energy_above_hull_meV_per_atom": 58, "magnetic_order": "none"}, "notes_on_the_results": {"notes": ["The remaining notes are on the crystal's structure and ground state.", "Started from a learned potential's guess instead, DFT relaxes the crystal into another form, with space group C2/c and 17.33 Å³ per atom, which is 25 meV per atom lower.", "Another structure of this formula, one from the Materials Project in space group C2/c too but with its atoms arranged differently, lies 24 meV per atom below the crystal."]}, "run_times": {"this_property": ["Our DFT code, r²SCAN single point with Bader charges (26 atoms, 192 k-points): 23 s on 16 vCPUs (AMD EPYC)."]}}